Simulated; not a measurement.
{"formula": "KSrBiCl6", "space_group": "P-31c", "property": "relaxed structure and formation energy", "method": {"name": "r²SCAN+rVV10", "program": "dft"}, "notes": ["A learned potential took the relaxation's first steps, and DFT finished it. No distortion of lower symmetry was looked for, except any that an order of spins or orbitals brings, so the crystal may be unstable against one.", "The values with spin–orbit coupling rest on a further run, with no atom moved. All the others leave it out. In our tests on four compounds of Pb, formation energies lay 0.12 eV per atom below measured enthalpies on average without the coupling, and 0.03 below with it.", "The hull is built from a list of measured and predicted phases of these elements, in the same method. Most of those were relaxed by a learned potential and then loosely by DFT, which in a few left the potential's cell as it was.", "Without spin–orbit coupling, which lowers free atoms of Tl, Pb, Bi and Po, the cohesive energy is too high.", "The formation energy is relative to bcc K, fcc Sr (ferromagnetic in r²SCAN+rVV10, unlike the real metal; the moments lower that metal by about 8 meV per Sr atom), rhombohedral Bi and Cl₂ molecules.", "Our list of phases has no other structure of this formula, so none was compared.", "Without spin–orbit coupling, the gap in r²SCAN+rVV10 of a compound of Pb, Bi or Po can be far wider than the real one, as it is in PbTe and Bi₂Te₃.", "With spin–orbit coupling a gap in r²SCAN+rVV10 is usually too narrow, so it needn't be nearer the real one than the gap without."], "values": {"formation_energy_eV_per_atom": -2.017, "energy_above_hull_meV_per_atom": 49, "cohesive_energy_eV_per_atom": 3.49, "band_gap_eV": 4.71, "gap_is_direct": false, "least_direct_gap_eV": 4.73, "density_g_per_cm3": 3.11, "volume_Å3_per_atom": 32.57, "magnetic_order": "none", "formation_energy_with_spin_orbit_eV_per_atom": -1.967, "band_gap_with_spin_orbit_eV": 3.54, "least_direct_gap_with_spin_orbit_eV": 3.54, "dimensions_of_bonding": 3, "is_polar": false, "nearest_neighbours_Å": {"Bi–Cl": 2.72, "Sr–Cl": 2.89, "K–Cl": 3.11}, "neighbours": {"K": "6 Cl at 3.11 Å [KCl₆ octahedron, angles 85 to 95°]", "Sr": "6 Cl at 2.89 Å [SrCl₆ octahedron, angles 79 to 94°]", "Bi": "6 Cl at 2.72 Å [BiCl₆ octahedron, angles 85 to 92°]", "Cl": "1 Bi at 2.72 Å, 1 Sr at 2.89 Å and 1 K at 3.11 Å"}, "lowest_mixture_of_other_formulas": [{"formula": "K2BiCl5", "space_group": "Pnma", "share_of_atoms": 0.444, "formation_energy_eV_per_atom": -1.835, "structure_is_from": "Alexandria"}, {"formula": "SrCl2", "space_group": "Pnma", "share_of_atoms": 0.333, "formation_energy_eV_per_atom": -2.932, "structure_is_by_analogy": true}, {"formula": "BiCl3", "space_group": "Cmc2_1", "share_of_atoms": 0.222, "formation_energy_eV_per_atom": -1.23, "structure_is_from": "our own calculations"}], "energy_above_that_mixture_meV_per_atom": 49}, "structure": {"cell": {"a": 7.329, "c": 12.602}, "sites": [["K", "2b", 0, 0, 0], ["Sr", "2c", "1/3", "2/3", 0.25], ["Bi", "2d", "2/3", "1/3", 0.25], ["Cl", "12i", 0.0174, 0.37, 0.6284]], "relaxed_in": "r²SCAN+rVV10", "before_relaxation": {"source": "a calculated one from the Alexandria database", "space_group": "P-31c", "cell": {"a": 7.412, "c": 13.468}, "sites": [["K", "2b", 0, 0, 0], ["Sr", "2c", "1/3", "2/3", 0.25], ["Bi", "2d", "2/3", "1/3", 0.25], ["Cl", "12i", 0.0179, 0.3715, 0.6352]]}}, "notes_on_the_results": {"notes": ["Through its 6 Cl, Sr shares edges with 3 Bi. Through its 6 Cl, Bi shares edges with 3 Sr. That count leaves out K.", "The SrCl₂ in the mixture lies 9 meV per atom below a measured form, which is in space group Fm-3m (COD 1541509).", "No moments survive from a start with parallel spins.", "The band gap is indirect, from a point near k = (0.38, 0, 0) to Γ. The least direct gap lies at Γ. Here k is in the reciprocal axes of the conventional cell."], "on_the_method": {"known_error": "On compounds with a large volume per atom in our tests, it missed measured formation enthalpies by 0.06 eV per atom and volumes by 1.7% on average. Its competing phases and elements may have used any of our builds. Put on one zero, their energies agreed within 0.13 meV per atom in nine of ten, but about one magnetic run in fifty ended in another state."}}, "run_times": {"relaxation_and_ground_state": ["The learned potential PET-MAD, first guess at the structure, which DFT may not use (18 atoms): 13 s on 4 vCPUs (Intel Xeon).", "r²SCAN+rVV10 single point, 2 runs (18 atoms): 8 s (32 k-points, spin-polarised) and 12 s (75 k-points) on 16 vCPUs.", "r²SCAN+rVV10 single point (18 atoms, 12 k-points): 16 s on 4 vCPUs (Intel Xeon).", "r²SCAN+rVV10 relaxation, 2 runs (18 atoms, 32 k-points): 5 s (2 steps) and 9 s (6 steps) on 16 vCPUs (AMD EPYC).", "r²SCAN+rVV10 single point with band energies, 2 runs (18 atoms, 32 k-points): 8 s (bands at 15 k-points) and 10 s (bands at 25 k-points) on 16 vCPUs (AMD EPYC).", "r²SCAN+rVV10+SOC single point with band energies, 2 runs (18 atoms, 12 k-points): 12 s (with a search for the band edges over many further k-points) and 16 s (bands at 10 k-points) on 16 vCPUs.", "Together these used 23 vCPU-minutes."]}}